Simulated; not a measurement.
{"formula": "LuBiO3", "space_group": "C2/c", "property": "point defect", "of": {"defect": "Pb on Bi's site"}, "method": {"name": "r²SCAN supercell at one k-point, searched from several starting structures in PBEsol, relaxed in VASP, given its energies by single points in our DFT code, corrected for its size, and set against HSE06's band edges", "program": "VASP 6.6.1 for the supercells' structures, with our DFT code for their energies, our DFT code for the band edges and the permittivity, and pydefect 0.10.1 for the correction", "known_error": "Twenty-four acceptors' levels were 0.26 eV from measured ones on average, and mostly too deep, and localised holes were up to 0.8 eV too deep; formation energies were 0.5 eV off for Schottky and Frenkel pairs, nearly all in halides, and a like calculation of neutral oxygen vacancies was 0.8 eV off. All those tests but the oxygen vacancies' had VASP's energies for the supercells, and not our DFT code's. The cells weren't relaxed again in our DFT code, which would usually change the energies only slightly."}, "notes": ["Spin–orbit coupling is left out, and could move a level in the 6p shell of Pb by half an eV or more, though hardly one in its 6s shell.", "The remaining notes are on the crystal's structure and ground state.", "With spin–orbit coupling a gap in r²SCAN is usually too narrow, so it needn't be nearer the real one than the gap without."], "caution": "Some of these results are doubtful; see the notes after them.", "structure": {"cell": {"a": 10.25, "b": 6.096, "c": 10.459, "beta": 108.45}, "sites": [["Lu", "4c", 0.25, 0.25, 0], ["Lu", "4e", 0, 0.2497, 0.25], ["Bi", "8f", 0.1362, 0.1689, 0.6347], ["O", "8f", 0.0774, 0.1713, 0.0792], ["O", "8f", 0.1489, 0.0356, 0.8274], ["O", "8f", 0.1673, 0.4593, 0.368]], "relaxed_in": "r²SCAN", "starting_structure": "a calculated one from the Alexandria database"}, "values": {"host_band_gap_eV": 4.1, "stable_charges": [1, 0, -1], "transition_levels": [{"charges": "+1/0", "above_valence_band_eV": 1.13, "below_conduction_band_eV": 2.97}, {"charges": "0/-1", "above_valence_band_eV": 1.18, "below_conduction_band_eV": 2.92, "kind": "hole localised at the defect"}], "formation_energy_with_fermi_level_at_valence_band_top_eV": {"+1": 0.01, "0": 1.15, "-1": 2.33}, "formation_energy_with_fermi_level_in_mid_gap_eV": 0.27, "growth_for_these_energies": {"favours_the_defect": "most", "chemical_potentials_from_elements_at_0_K_eV": {"Pb": -1.4, "Bi": -1.56}, "in_equilibrium_with": ["the phases into which the crystal would decompose, in its place", "O₂ gas at 1000 K and 1 bar", "solid Bi₂O₃ from the Materials Project", "solid PbO from the Materials Project"]}, "unpaired_electrons": {"+1": 0, "0": 1, "-1": 0}}, "ground_state": {"method": "r²SCAN", "program": "our DFT code", "energy_above_hull_meV_per_atom": 31, "magnetic_order": "none"}, "notes_on_the_results": {"notes": ["Charges from +1 to −1 were calculated, in a supercell of 60 atoms whose images lie 10.3 Å apart. There, at one mean-value k-point, away from Γ, VASP relaxed ten defect structures with PBEsol, and then, with r²SCAN, the best at each charge that the defect held. A relaxation stops, often at its first step in the second functional, once it is predicted to gain under 4 meV more in the first or 8 meV in the second, and that gain is counted. One that runs out of steps may have up to 50 meV left. The size correction (after Kumagai and Oba) uses a static permittivity of 14 to 41 by axis. Of two sites it is on the one that is lowest at a charge of −1, by 0.00 eV in PBEsol. Its other charges were started only there, and on another site its levels may differ.", "Aligned by the mean electrostatic potential, HSE06's valence-band top lies 0.59 eV below r²SCAN's, and its conduction-band bottom 0.20 eV above r²SCAN's, whose gap is 3.32 eV with the supercell's settings. These values leave out spin–orbit coupling, which narrows the ground state's gap by 0.31 eV. Unless it is said below, a deep level stays put while those edges move, so its depth changes by that edge's shift.", "The formation energies and levels are from single points in our DFT code with r²SCAN, at the same k-point, on the structures that VASP relaxed: the perfect cell's and the defect's at charges of +1, 0 and −1, and also as the trapped hole distorts it. The elements' energies are our DFT code's too, as the chemical potentials are. The structures, the spins, the orbitals that decide which states count and the relaxation that follows a capture are VASP's. So are r²SCAN's own gap and band edges above, and the energy by which the perfect crystal traps a carrier, which therefore compares only roughly with the energies here.", "At the level (0/−1) the hole is localised on and around one Pb (one with 3 O neighbours). Its energy is taken from the orbital that it empties, in the distorted cell with that orbital filled, since r²SCAN would spread it out, and moves with the valence-band top from r²SCAN to HSE06. In our tests holes that spread this far over their neighbours came out 0.2 to 0.3 eV too deep in a cell of the usual size.", "At a charge of −1, it has 4 O at 2.29 to 2.67 Å, where Bi had 4 O at 2.14 to 2.59 Å. At a charge of +1, it has 5 O at 2.14 to 2.29 Å, where Bi had 4 O at 2.14 to 2.59 Å, and 3 O atoms have moved 0.6 to 0.7 Å off their sites. At a charge of 0 the defect has the localised hole. 29% of its orbital is on one Pb, with 49% in all on three O nearby. The Pb's 3 bonds to O, of 2.29 to 2.40 Å, shorten by 0.10 Å. The Pb moves 0.19 Å relative to those neighbours.", "These energies put the crystal 31 meV per atom above its competing phases of other formulas, so it is taken as level with them, which narrows the chemical potentials' range or fixes them.", "The following capture's numbers are only for information, and aren't settled, since the carrier is loosely trapped, and in GaN such a one's emission came out 0.8 eV too low. At a charge of 0 the defect can capture an electron from the conduction-band bottom, which frees 2.92 eV. The atoms then move, and give 0.92 eV to phonons, so the emission peaks at 2.00 eV. Of that relaxation, 0.35 eV is the correction for the cell's size, mostly for the ions' polarisation beyond it. The motion and its forces are only those within the cell. By the forces that set off that motion, the phonons' mean energy is 49 meV, and so the Huang–Rhys factor is 19. That makes the band 0.50 eV wide at half its height in the cold, and 0.58 eV at 300 K. The two states' parabolas cross 1.1 eV up, which is the classical barrier to capture without light. Any error in HSE06's gap passes into these energies. Stiff modes rule the phonons' mean energy, so the Huang–Rhys factor is a lower bound. The electron is taken from its band's edge, though by this method it first traps itself in this crystal, by 0.43 eV, which would lower the zero-phonon line by as much. In our tests in GaN, this method's emission peaks were 0.15 to 0.9 eV too low.", "By this method a hole also traps itself in the perfect crystal, by 0.51 eV, so no more than the rest of its depth binds it to the defect.", "O₂ is taken as no richer than at 1000 K and 1 bar, and all else is at 0 K. With the Fermi level less than 1.78 eV below the conduction-band bottom its energy is below zero, so it would form until it had pushed the Fermi level back.", "The charge 0 is stable by only 0.02 eV, which is within this method's error, so it may not be stable at all. Only the nearest neighbours are listed, so longer bonds may be left out. In such a compound of Bi, HSE06's gap may be too wide as well as too narrow, and the levels' depths err with it. The edges' error also passes into the formation energies of charged states, and of those with a shallow or localised carrier.", "The remaining notes are on the crystal's structure and ground state.", "The crystal's relaxation began in space group Cc with 20 atoms in the primitive cell, and ended within 0.03 Å of the higher symmetry of space group C2/c.", "Without spin–orbit coupling, a wide gap in r²SCAN of an oxide of Bi is typically within about 10% of the measured edge of absorption."]}, "run_times": {"this_property": ["Our DFT code, r²SCAN single point (20 atoms, 32 k-points): 19 s on 4 vCPUs (Intel Xeon).", "Our DFT code, r²SCAN single point (20 atoms, 120 k-points): 14 s on 16 vCPUs (AMD EPYC).", "Our DFT code, HSE06 single point with band energies (20 atoms, 18 k-points, bands at 4 k-points): 99 s on 16 vCPUs (AMD EPYC).", "Our DFT code, r²SCAN single point with band energies (20 atoms, 64 k-points, bands at 4 k-points): 33 s on 4 vCPUs (Intel Xeon).", "Our DFT code, r²SCAN DFPT Γ-point phonons, permittivity and Born charges with their ground state (20 atoms, 32 k-points, further k-points of its own for the field's response): 71 s on 16 vCPUs (AMD EPYC).", "Our DFT code, r²SCAN DFPT Γ-point phonons with their ground state (20 atoms, 108 k-points): 2.6 min on 16 vCPUs (AMD EPYC).", "pydefect, finite-size charge corrections, 21 runs: 2 to 4 s each on 4 vCPUs, summing to 46 s.", "Our DFT code, r²SCAN single point, 5 runs (60 atoms, 1 k-point): from 21 s (charged cell) to 49 s (spin-polarised) on 4 vCPUs (Intel Xeon), summing to 2.5 min.", "Our DFT code, r²SCAN single point with band energies (20 atoms, 64 k-points, bands at 13 k-points): 36 s on 4 vCPUs (Intel Xeon).", "Its runs, timed or not, include those on the perfect crystal, and any on an element, but not those behind its hull of competing phases."]}}